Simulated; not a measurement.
{"formula": "Cu2ZnSnS4", "space_group": "P-42m", "property": "refractive index and optical absorption", "method": {"name": "r²SCAN by independent particles, moved to HSE06's gap, without excitons, local fields, phonons or spin–orbit coupling", "program": "dft", "known_error": "In our tests on 54 crystals with direct gaps over 1.2 eV, it missed the refractive index measured below the gap by 3% on average, while Abbe numbers were about a quarter too high, and absorption near the edge was often only half the measured."}, "notes": ["The onsets share the error of HSE06's gap. In our tests on 80 compounds of Cu or Ag, HSE06 missed the measured gap by 0.35 eV on average, and was usually too narrow.", "The remaining notes are on the crystal's structure and ground state.", "r²SCAN puts Cu's and Ag's filled d levels too high, so such a compound's gap is typically 0.6 to 1.1 eV too narrow, and can close."], "caution": "Some of these results are doubtful; see the notes after them.", "structure": {"cell": {"a": 5.405, "c": 5.426}, "sites": [["Cu", "2e", 0.5, 0, 0], ["Zn", "1b", 0.5, 0.5, 0.5], ["Sn", "1c", 0, 0, 0.5], ["S", "4n", 0.2578, 0.2578, 0.2345]], "relaxed_in": "r²SCAN", "starting_structure": "a calculated one from the Open Quantum Materials Database"}, "values": {"refractive_index_at_long_wavelengths": 2.82, "electronic_permittivity": 7.96, "refractive_index_at_589_nm": 2.98, "refractive_index_at_589_nm_by_polarisation": {"across c": 2.88, "along c": 3.19}, "birefringence_at_long_wavelengths": 0.128, "birefringence_at_589_nm": 0.312, "abbe_number": null, "onset_of_direct_absorption_at_1_per_μm_eV": 1.07, "onset_above_band_gap_eV": 0.08, "onset_of_direct_absorption_at_10_per_μm_eV": 2.04, "direct_absorption_at_589_nm_per_μm": 11, "efficiency_of_an_ideal_solar_cell_0.5_μm_thick_by_direct_absorption_percent": 28.4}, "measured": ["Measured on ZnCu2SnS4 (I-4): electronic permittivity 7 (room-temperature ellipsometry).", "Measured on ZnCu2SnS4 (I-4): electronic permittivity 7.2 (room-temperature ellipsometry).", "Measured on Cu2ZnSnS4 (I-4): refractive index 2.817 (at 590.4 nm, 300 K, spectroscopic ellipsometry).", "Measured on Cu2ZnSnS4 (I-4): refractive index 2.812 (at 619.9 nm, 300 K, spectroscopic ellipsometry).", "Measured on Cu2ZnSnS4 (I-4): refractive index 2.694 (at 1549.8 nm, 300 K, spectroscopic ellipsometry)."], "ground_state": {"method": "r²SCAN", "program": "dft", "energy_above_hull_meV_per_atom": 6, "magnetic_order": "none"}, "notes_on_the_results": {"notes": ["Every transition is moved up by 0.78 eV, which makes the least direct gap 1.05 eV, as in HSE06. The band gap in HSE06 is 0.98 eV, and without phonons nothing is absorbed between the two.", "The transition across r²SCAN's least direct gap, at Γ, is allowed: its Kane energy 2|p|²/m is 1.62 eV, as a mean over polarisations (2.4 across c and 0.00 along c). That is summed over the 2 transitions within about 0.03 eV of the lowest.", "Some polarisation reaches 1 per μm at 1.05 eV, and at 1.21 eV all of them do, a spread of 0.15 eV. By axis, it is first reached at 1.05 eV across c and 1.21 eV along c.", "Up to 8 eV, the mean ε₂, smoothed, has peaks of 4.5 at 2.5 eV and 8.5 at 5.2 eV.", "Light of 589 nm lies above the direct gap, so the index there is the real part of a complex one, which we haven't tested and which can change fast with the wavelength. The mean index doesn't rise from 656 nm to 486, where it is 2.95 and 2.66, so it has no Abbe number.", "Sunlight (AM1.5G) offers 49.1 mA/cm² above the band gap of 0.98 eV, of which a film 500 nm thick on a mirror, with no reflection at its front, absorbs 44.6 by direct transitions. With only the radiative loss of a perfect absorber with that gap, a film's efficiency would be 28.4%. That is as uncertain as the absorption near the edge.", "The shift exceeds the gap that it corrects, so the strength of the absorption near the edge is uncertain."]}, "run_times": {"this_property": ["HSE06 single point with band energies (8 atoms, 5×5×5 k-mesh, bands at 2 k-points): 29 s on 16 vCPUs (AMD EPYC).", "HSE06 single point (8 atoms, 5×5×5 k-mesh): 31 s on 16 vCPUs (AMD EPYC).", "r²SCAN single point with independent-particle optics, 2 runs (8 atoms, 200 k-points): 19 s (1 k-point for the optics, 11 empty bands) and 3.0 min (32 empty bands) on 4 vCPUs (AMD EPYC).", "Together these used 29 vCPU-minutes."]}}